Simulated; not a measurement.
{"formula": "MnPtO4", "space_group": "P2_1/c", "property": "magnetic ground state among collinear orders", "method": {"name": "r²SCAN+U (U = 1.7 eV on Mn)", "program": "dft", "known_error": "On oxides and halides with a U in our tests, it told rightly whether a magnet has a net moment or is an antiferromagnet in 158 of 184, missed measured ordered moments by 0.3 μB on average, and gave an order to 10 of 11 that really have none. Its competing phases and elements may have used one too. Put on one zero, their energies agreed within 0.13 meV per atom in nine of ten, but about one magnetic run in fifty ended in another state."}, "notes": ["The moments are spins alone, and a site's is that within a sphere whose radius is about 0.4 of its atom's shortest bond.", "The values with spin–orbit coupling rest on a further run, with no atom moved and the spins started along c. All the others leave it out.", "In our tests on oxides, the gap in r²SCAN with a U missed measured ones by 0.5 eV on average, and was about as often too wide as too narrow."], "caution": "Some of these results are doubtful; see the notes after them.", "structure": {"cell": {"a": 5.301, "b": 4.554, "c": 5.313, "beta": 110.84}, "sites": [["Mn", "2a", 0, 0, 0], ["Pt", "2d", 0.5, 0, 0.5], ["O", "4e", 0.1307, 0.1807, 0.3439], ["O", "4e", 0.3518, 0.6549, 0.6247]], "relaxed_in": "r²SCAN+U (U = 1.7 eV on Mn)", "starting_structure": "a calculated one from the Alexandria database"}, "values": {"magnetic_order": "antiferromagnetic", "kind_of_order_is_decided_in_this_method": true, "net_moment_μB_per_formula_unit": 0.0, "site_moments_μB": {"Mn": [2.57, -2.57]}, "with_spin_orbit": {"sizes_of_spin_moments_μB": {"Mn": 2.57}}, "without_it_on_the_same_k_points": {"sizes_of_spin_moments_μB": {"Mn": 2.57}}, "list_of_orders": [{"order": "the ground state's order (spins opposed in all of the Mn–Mn pairs at 3.50 Å, none at 4.56 Å and none at 5.31 Å)", "energy_meV_per_magnetic_atom": -8.9}, {"order": "spins opposed in half of the Mn–Mn pairs at 3.50 Å, all at 4.56 Å and all at 5.31 Å", "energy_meV_per_magnetic_atom": -6.6}, {"order": "spins opposed in all of the Mn–Mn pairs at 3.50 Å, none at 4.56 Å and half at 5.31 Å", "energy_meV_per_magnetic_atom": -6.5}, {"order": "spins opposed in half of the Mn–Mn pairs at 3.50 Å, none at 4.56 Å and half at 5.31 Å", "energy_meV_per_magnetic_atom": -1.0}, {"order": "parallel spins", "energy_meV_per_magnetic_atom": 0}]}, "ground_state": {"method": "r²SCAN+U", "program": "dft", "energy_above_hull_meV_per_atom": 6}, "notes_on_the_results": {"notes": ["By their coarse meshes of k-points, the list's energies can be several meV off.", "Spins are opposed in all of the Mn–Mn pairs at 3.50 Å and in none at 4.55 Å. The spins form alternating (001) layers, 2.5 Å apart.", "This is the lowest state found from 18 collinear starts. The list's distances and energies, per Mn, are from rougher runs with fewer k-points, on the structure relaxed from parallel spins. With the two compared states relaxed and with the full k-points, this state lies 10.4 meV per Mn below parallel spins. The list leaves out further states, from −0.5 up. In the list, the state at 0 is a metal.", "The electrons with a U may settle in several states, and this is the lowest that a search found in this cell."]}}